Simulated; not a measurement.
{"formula": "Ba5SrO6", "space_group": "C2/m", "property": "point defect", "of": {"defect": "Ni on Sr's site"}, "method": {"name": "r²SCAN supercell at one k-point, searched from several starting structures in PBEsol, relaxed in VASP, given its energies by single points in our DFT code, corrected for its size, and set against HSE06's band edges", "program": "VASP 6.6.1 for the supercells' structures, with our DFT code for their energies, our DFT code for the band edges and the permittivity, and pydefect 0.10.1 for the correction", "known_error": "Twenty-nine levels of Ti to Cu, nearly all in tetrahedral semiconductors, were 0.2 eV from measured ones on average, but both in gaps of over 3.5 eV were 0.8 too high; formation energies were 0.5 eV off for Schottky and Frenkel pairs, nearly all in halides, and a like calculation of neutral oxygen vacancies was 0.8 eV off. All those tests but the oxygen vacancies' had VASP's energies for the supercells, and not our DFT code's. The cells weren't relaxed again in our DFT code, which would usually change the energies only slightly. A capture's relaxation and emission peak are more sensitive to that."}, "notes": ["Charges from +2 to −2 were calculated, in a supercell of 48 atoms whose images lie 10.3 Å apart. There, at one mean-value k-point, away from Γ, VASP relaxed 28 defect structures with PBEsol, and then, with r²SCAN, the best at each charge that the defect held. A relaxation stops, often at its first step in the second functional, once it is predicted to gain under 4 meV more in the first or 8 meV in the second, and that gain is counted. One that runs out of steps may have up to 50 meV left. The size correction (after Kumagai and Oba) uses a static permittivity of 47 to 50 by axis.", "Where Ni has a partly filled d or f shell, its levels are less sure, since r²SCAN misplaces such a shell.", "O₂ is taken as no richer than at 1000 K and 1 bar, and all else is at 0 K.", "The remaining notes are on the crystal's structure and ground state.", "The gap in r²SCAN is typically 20 to 30% too narrow, by our tests."], "structure": {"cell": {"a": 6.717, "b": 11.636, "c": 6.706, "beta": 109.49}, "sites": [["Ba", "2a", 0, 0, 0], ["Ba", "4g", 0, 0.3355, 0], ["Ba", "4h", 0, 0.1672, 0.5], ["Sr", "2d", 0, 0.5, 0.5], ["O", "4i", 0.2611, 0, 0.7452], ["O", "8j", 0.2415, 0.3398, 0.7439]], "relaxed_in": "r²SCAN", "starting_structure": "a calculated one from the Alexandria database"}, "values": {"host_band_gap_eV": 3.48, "stable_charges": [2, 1, 0, -1, -2], "transition_levels": [{"charges": "+2/+1", "above_valence_band_eV": 0.33, "below_conduction_band_eV": 3.15}, {"charges": "+1/0", "above_valence_band_eV": 0.98, "below_conduction_band_eV": 2.5}, {"charges": "0/-1", "above_valence_band_eV": 2.37, "below_conduction_band_eV": 1.11}, {"charges": "-1/-2", "above_valence_band_eV": 3.13, "below_conduction_band_eV": 0.35}], "formation_energy_with_fermi_level_at_valence_band_top_eV": {"+2": 0.2, "+1": 0.53, "0": 1.51, "-1": 3.88, "-2": 7.0}, "formation_energy_with_fermi_level_in_mid_gap_eV": 1.51, "growth_for_these_energies": {"favours_the_defect": "most", "chemical_potentials_from_elements_at_0_K_eV": {"Ni": 0.0, "Sr": -3.22}, "in_equilibrium_with": ["the phases into which the crystal would decompose, in its place", "solid BaO from the Materials Project", "solid SrO from the Materials Project", "solid BaNiO₂ from the Materials Project"]}, "unpaired_electrons": {"+2": 2, "+1": 3, "0": 2, "-1": 1, "-2": 0}, "capture_of_a_carrier": {"charge_before": -1, "captures": "hole", "zero_phonon_line_eV": 2.37, "relaxation_energy_eV": 1.53, "mean_phonon_energy_meV": null, "huang_rhys_factor": null, "classical_barrier_to_nonradiative_capture_eV": null, "emission_peak_if_radiative_eV": 0.84, "emission_width_at_300_K_eV": 0.69}}, "ground_state": {"method": "r²SCAN", "program": "our DFT code", "energy_above_hull_meV_per_atom": 13, "magnetic_order": "none"}, "notes_on_the_results": {"notes": ["Aligned by the mean electrostatic potential, HSE06's valence-band top lies 0.73 eV below r²SCAN's, and its conduction-band bottom 0.30 eV above r²SCAN's, whose gap is 2.45 eV with the supercell's settings. Unless it is said below, a deep level stays put while those edges move, so its depth changes by that edge's shift.", "The formation energies and levels are from single points in our DFT code with r²SCAN, at the same k-point, on the structures that VASP relaxed: the perfect cell's and the defect's at charges of +2, +1, 0, −1 and −2. The elements' energies are our DFT code's too, as the chemical potentials are. The structures, the spins, the orbitals that decide which states count and the relaxation that follows a capture are VASP's. So are r²SCAN's own gap and band edges above, and the energy by which the perfect crystal traps a carrier, which therefore compares only roughly with the energies here.", "At a charge of 0, with two unpaired electrons and 80% of the atoms' spin on one Ni, it has 3 O at 1.91 Å, where Sr had 6 O at 2.65 Å (of which 3 O are now 3.72 Å away), and lies 1.0 Å off the site. At a charge of −1, with one unpaired electron and 86% of the atoms' spin on one Ni, it has 2 O at 1.83 Å, where Sr had 6 O at 2.65 Å (of which 4 O are now 3.33 to 4.08 Å away), and lies 1.3 Å off the site. At a charge of +1, with three unpaired electrons and 62% of the atoms' spin on one Ni, it has 3 O at 1.77 to 1.83 Å, where Sr had 6 O at 2.65 Å (of which 3 O are now 3.65 to 3.68 Å away), and lies 1.0 Å off the site. At a charge of +2, with two unpaired electrons and 58% of the atoms' spin on one Ni, it has 4 O at 1.86 Å, where Sr had 6 O at 2.65 Å (of which 2 O are now 3.10 Å away), and 4 O atoms have moved 0.8 Å towards the defect's site. At a charge of −2, it has 2 O at 1.92 Å, where Sr had 6 O at 2.65 Å (of which 4 O are now 3.44 to 4.27 Å away), and lies 1.5 Å off the site.", "These energies put the crystal 13 meV per atom above its competing phases of other formulas, which is within the functional's error, so it is taken as level with them, which narrows the chemical potentials' range or fixes them.", "At a charge of −1 the defect can capture a hole from the valence-band top, which frees 2.37 eV. The atoms then move, and give 1.53 eV to phonons, so the emission peaks at 0.84 eV. Of that relaxation, 0.43 eV is the correction for the cell's size, mostly for the ions' polarisation beyond it. The motion and its forces are only those within the cell. By the forces that set off that motion, the phonons' mean energy is 29 meV, and so the Huang–Rhys factor is 52. That makes the band 0.50 eV wide at half its height in the cold, and 0.69 eV at 300 K. The two states' parabolas cross 0.12 eV up, which is the classical barrier to capture without light. Any error in HSE06's gap passes into these energies. The atoms' path between the two charges isn't known, so the phonons' energy, the Huang–Rhys factor and the barrier can't be trusted. This isn't the light of a transition within Ni's own d or f shells, which wasn't calculated. The hole is taken from its band's edge, though by this method it first traps itself in this crystal, by 0.25 eV, which would lower the zero-phonon line by as much. In our tests in GaN, this method's emission peaks were 0.15 to 0.9 eV too low.", "The level (+2/+1) lies inside r²SCAN's own valence band, and would leave the gap if it moved with that edge to HSE06's. By this method, the last hole at a charge of +2 is bound hardly more deeply, if at all, than one that traps itself in the perfect crystal, which gains 0.25 eV with its self-interaction avoided. So it may belong or pass to the host, and that charge may not be stable. An electron that might trap itself beside it wasn't sought. Only the nearest neighbours are listed, so longer bonds may be left out. HSE06 often makes so wide a gap too narrow, by a few tenths of an eV or, in the widest, by over 2 eV, so levels may lie further from one edge or both than is given, and one just inside the true gap may be missed. The edges' error also passes into the formation energies of charged states, and of those with a shallow or localised carrier."]}, "run_times": {"this_property": ["Our DFT code, r²SCAN single point, 7 runs: from 8 s (12 atoms, 36 k-points) to 64 s (48 atoms, 1 k-point, spin-polarised, charged cell) on 4 vCPUs (Intel Xeon), summing to 4.7 min.", "Our DFT code, HSE06 single point with band energies (12 atoms, 36 k-points, bands at 1 k-point): 40 s on 16 vCPUs (AMD EPYC).", "Our DFT code, r²SCAN single point with band energies (12 atoms, 100 k-points, bands at 4 k-points): 15 s on 4 vCPUs (Intel Xeon Platinum 8124M).", "Our DFT code, r²SCAN DFPT Γ-point phonons, permittivity and Born charges with their ground state (12 atoms, 4×4×4 k-mesh, further k-points of its own for the field's response): 95 s on 4 vCPUs (Intel Xeon 6975P-C).", "pydefect, finite-size charge corrections, 29 runs: 2 to 3 s each on 4 vCPUs (AMD EPYC), summing to 59 s.", "Its runs, timed or not, include those on the perfect crystal, and any on an element, but not those behind its hull of competing phases."]}}